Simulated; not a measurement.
{"formula": "LaPt2Ga2", "space_group": "P4/nmm", "property": "electric field gradients and quadrupole couplings", "method": {"name": "r²SCAN", "program": "dft", "known_error": "These runs use's own PAW data, which differ from the ground state's."}, "notes": ["The gradients are for atoms at rest. Vzz is the tensor's principal value of largest size. A coupling is the size of eQVzz/h, for the isotope's tabulated quadrupole moment Q (Stone, IAEA, INDC(NDS)-0833, 2021). A site's number counts its element's sites in the structure's order.", "Spin–orbit coupling is left out, which can move the gradients at and beside Pt. In our tests it moved some heavy elements' by next to nothing, and Bi's in Bi₂Se₃ by over half."], "caution": "Some of these results are doubtful; see the notes after them.", "values": {"sites": {"La": {"Vzz_1e21_V_per_m2": 4.61, "asymmetry": 0.0, "isotope": "139La", "quadrupole_coupling_size_MHz": 23.0, "highest_NQR_line_MHz": 4.92}, "Pt1": {"Vzz_1e21_V_per_m2": 10.4, "asymmetry": 0.0, "Vzz_axis": "along c"}, "Pt2": {"Vzz_1e21_V_per_m2": -3.35, "asymmetry": 0.0, "Vzz_axis": "along c (towards a neighbouring Ga)"}, "Ga1": {"Vzz_1e21_V_per_m2": -2.17, "asymmetry": 0.0, "isotope": "69Ga", "quadrupole_coupling_size_MHz": 8.98, "highest_NQR_line_MHz": 4.49}, "Ga2": {"Vzz_1e21_V_per_m2": -3.43, "asymmetry": 0.0, "isotope": "69Ga", "quadrupole_coupling_size_MHz": 14.2, "highest_NQR_line_MHz": 7.08}}}, "structure": {"origin_choice": 2, "cell": {"a": 4.373, "c": 10.218}, "sites": [["La", "2c", 0.25, 0.25, 0.253], ["Pt", "2a", 0.75, 0.25, 0], ["Pt", "2c", 0.25, 0.25, 0.63], ["Ga", "2b", 0.75, 0.25, 0.5], ["Ga", "2c", 0.25, 0.25, 0.8735]], "relaxed_in": "r²SCAN", "starting_structure": "a calculated one from the Alexandria database"}, "ground_state": {"method": "r²SCAN", "program": "dft", "energy_above_hull_meV_per_atom": 0, "magnetic_order": "none"}, "notes_on_the_results": {"notes": ["At Pt2, a coarser mesh of k-points changes the gradient by 7%.", "By Löwdin's projections in the DFT code, Pt1's d orbitals hold 9.01 electrons, and dxy + dx²−y² − (dxz + dyz)/2 − dz² is −0.04, with z along the axis of Vzz; Pt2's d orbitals hold 8.98 electrons, and dxy + dx²−y² − (dxz + dyz)/2 − dz² is −0.03, with z along the axis of Vzz. These counts move charge from anions to cations, so they compare only between sites with like neighbours, and to about 0.03 electron. A positive imbalance makes Vzz more positive, but uneven p orbitals, which aren't counted, often outweigh it.", "The gradient at Pt1 and Pt2 is what is left of large parts that cancel.", "At La, Ga1 and Ga2, a coarser mesh of k-points may change the gradient by up to a quarter, or by 0.04 × 10²¹ V/m² where it is small.", "We haven't compared a gradient at Pt1 and Pt2 with measurement, so the known error doesn't cover it."]}, "run_times": {"this_property": ["r²SCAN single point with electric field gradients (10 atoms, 2,028 k-points): 1.9 min on 4 vCPUs (Intel Xeon).", "r²SCAN single point with electric field gradients on a coarser k-mesh as a check (10 atoms, 968 k-points): 56 s on 4 vCPUs (Intel Xeon).", "r²SCAN single point (10 atoms, 432 k-points): 32 s on 4 vCPUs (AMD EPYC).", "Together these used 14 vCPU-minutes."]}}